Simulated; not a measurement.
{"formula": "Ce4O4S3", "space_group": "Pbam", "property": "magnetic moments under pressure", "method": {"name": "r²SCAN, from cells of slightly less and more volume with the shape and atoms relaxed, at 0 K", "program": "dft", "known_error": "In our tests of r²SCAN on three strongly magnetic metals, the net moment's fall with pressure was within 12% of the measured one in two of them, but three times too small in YFe₂, and in 29 crystals whose d ln m/d ln V was 1 or more, another meta-GGA found no magnetic order in half, and typically differed by a factor of two in the rest."}, "notes": ["The remaining notes are on the crystal's structure and ground state.", "r²SCAN leaves the 4f electron of trivalent Ce at the Fermi level, which can make an insulator a metal. A partly filled 4f shell has several states in r²SCAN, and a calculation can end in one that is up to 0.1 eV per atom above the lowest.", "Without a U, r²SCAN can turn an insulating oxide or halide with moments into a metal.", "r²SCAN can give a metal moments that are too large, or that the real one lacks, and can choose the wrong order."], "caution": "Some of these results are doubtful; see the notes after them.", "structure": {"cell": {"a": 6.852, "b": 14.755, "c": 3.953}, "sites": [["Ce", "4g", 0.2084, 0.3418, 0], ["Ce", "4h", 0.2171, 0.5773, 0.5], ["O", "4g", 0.1188, 0.6221, 0], ["O", "4h", 0.1397, 0.4289, 0.5], ["S", "2a", 0, 0, 0], ["S", "4h", 0.0058, 0.2201, 0.5]], "relaxed_in": "r²SCAN", "starting_structure": "a measured one from the Crystallography Open Database"}, "values": {"log_moment_slope_with_log_volume": null, "hydrostatic_bulk_modulus_GPa": null}, "ground_state": {"method": "r²SCAN", "program": "dft", "energy_above_hull_meV_per_atom": 0, "magnetic_order": "ferrimagnetic", "kind_of_order_is_decided_in_this_method": false}, "notes_on_the_results": {"notes": ["Under pressure the energy jumps in a strained cell, as it does where the electrons end in another state, so the numbers that follow may be far off, and don't count as results. With 2% less and more volume (steps of 0.02 in ln V), and the shape and atoms relaxed, in the same magnetic order, the pressure changes by +1.85 and −1.69 GPa, which is a bulk modulus of 88.5 GPa. Each 1% of volume changes a by 0.32%, b by 0.48% and c by 0.20%. The integral of the spin density's size, which is 0.21 μB per atom, changes by −1.47% when squeezed and by +0.28% when stretched, but some spins turn over, so no slope is given.", "Its elastic constants didn't settle whether the structure is mechanically stable, and these results are for it with its symmetry kept.", "The remaining notes are on the crystal's structure and ground state.", "The magnetic order is undecided, since the lowest states are too close to rank with confidence."]}, "run_times": {"this_property": ["r²SCAN relaxation in a fixed cell, with its SCF unconverged, 8 runs (22 atoms, 240 k-points, spin-polarised): 7.2 to 13 min each on 16 vCPUs (AMD EPYC), summing to 85 min.", "r²SCAN relaxation in a fixed cell, 8 runs (22 atoms, 240 k-points, spin-polarised): from 46 min (5 steps) to 1.8 h (13 steps) on 32 vCPUs (AMD EPYC), summing to 9.6 h.", "Together these used 331 vCPU-hours."]}}